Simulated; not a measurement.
{"formula": "Cu3AlSe4", "space_group": "I-42m", "property": "surface energy and work function", "of": {"face": "(0 0 1)", "termination": "half a plane of Cu, with 2 Se at 1.38 Å beneath it as cut"}, "method": {"name": "r²SCAN on a slab", "program": "dft", "known_error": "In our r²SCAN tests, work functions were 0.2 eV too low on average and up to 0.7 (37 faces of 16 crystals), and five elements' mean surface energies within 21% of measurement; compounds' are untested."}, "notes": ["The surface stress is rough: in our test on one face of a metal, it went from 0.8 to 1.9 N/m with the mesh and the thickness.", "The cut leaves half of one plane on each side, and a face that ends in a whole plane can have very different values.", "The cut breaks 13.3 Cu–Se (2.38 Å) bonds per nm², for the two new faces together.", "The slab is bare and stoichiometric. A learned potential (PET-OMat) chose its cut and starting positions, from which r²SCAN relaxed it. A reconstruction may have been missed, and no other thickness was tried."], "caution": "Some of these results are doubtful; see the notes after them.", "structure": {"cell": {"a": 5.489, "c": 11.127}, "sites": [["Cu", "2a", 0, 0, 0], ["Cu", "4d", 0, 0.5, 0.25], ["Al", "2b", 0, 0, 0.5], ["Se", "8i", 0.2482, 0.2482, 0.1256]], "relaxed_in": "r²SCAN", "starting_structure": "a calculated one from the Alexandria database", "slab": {"atoms": 24, "thickness_A": 16.7, "surface_cell": {"a": 5.49, "b": 5.49, "gamma": 90.0}}}, "values": {"surface_energy_J_per_m2": 0.53, "work_function_eV": 5.93, "tensile_surface_stress_averaged_over_directions_N_per_m": -0.1, "outer_atoms_move_out_from_slab_middle_A": {"Cu": -2.31}}, "ground_state": {"method": "r²SCAN", "program": "dft", "energy_above_hull_meV_per_atom": 3, "magnetic_order": "none"}, "notes_on_the_results": {"notes": ["Relaxing moves Cu atoms by up to 2.3 Å, so the values are of a face that has rearranged, and may no longer end as it was cut."]}, "run_times": {"this_property": ["The learned potential PET-OMat, first guess at the structure, which DFT may not use (8 atoms): 9 s on 4 vCPUs (Intel Xeon).", "The learned potential PET-OMat, screening and relaxations of candidate slabs, 3 runs (at most 112 atoms): from 31 s (1 face) to 3.4 min (13 faces) on 16 vCPUs (Intel Xeon), summing to 4.7 min.", "r²SCAN relaxation in a fixed cell, 2 runs (cell with vacuum, 4 steps): 2.0 min (24 atoms, 49 k-points) and 2.1 min (32 atoms, 30 k-points) on 4 vCPUs (Intel Xeon).", "r²SCAN single point, 4 runs: from 68 s (8 atoms, 1,176 k-points) to 6.5 min (32 atoms, 56 k-points, cell with vacuum) on 4 vCPUs, summing to 11 min.", "r²SCAN relaxation in a fixed cell, 2 runs (cell with vacuum): 54 s (24 atoms, 42 k-points, 5 steps) and 2.5 min (48 atoms, 21 k-points, 10 steps) on 16 vCPUs (AMD EPYC).", "r²SCAN single point, 3 runs: from 42 s (16 atoms, 700 k-points) to 1.9 min (48 atoms, 50 k-points, cell with vacuum) on 16 vCPUs, summing to 4.4 min.", "r²SCAN single point (8 atoms, 1,120 k-points): 3.1 min on 4 vCPUs (Intel Xeon).", "Together these used 4.6 vCPU-hours.", "These runs were for 4 cuts of its faces together."]}}